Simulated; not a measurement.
{"property": "core-level binding energies and their shifts (XPS)", "surface": "α-cristobalite SiO₂(101) with 2.4 OSiMe₃ and 2.4 OH per nm²", "species": "BCl3 (boron trichloride), adsorbed whole. Its B is bonded to 1 O of the surface.", "structure_from": "r²SCAN+rVV10 in our DFT code relaxed it, after a search with a learned potential. It's the lowest structure found in which the adsorbate stays whole, but the search also met a lower product of a reaction. In that functional it lies at -0.53 eV from the clean slab and the free adsorbate.", "series": ["Core levels after adsorption of chlorinating gases on α-cristobalite SiO₂(101) with 2.4 OSiMe₃ and 2.4 OH per nm², changing the gas", "Core levels after adsorption of compounds of B on α-cristobalite SiO₂(101) with 2.4 OSiMe₃ and 2.4 OH per nm², changing the ligands", "Core levels after adsorption of the compounds MCl3 on α-cristobalite SiO₂(101) with 2.4 OSiMe₃ and 2.4 OH per nm², changing the central atom M", "Core levels after adsorption of BCl3 on the metals, nitrides and oxides that meet in selective deposition, changing the surface", "Core levels after adsorption of BCl3 on α-cristobalite SiO₂(101), changing how the surface is ended"], "slab": "The slab was cut from the bulk crystal, with two sheets of tetrahedra. Its lowest layers are held at the bulk's places, and their cut bonds are capped with H. Its top was annealed with the learned potential PET-MAD-S 1.6, and r²SCAN+rVV10 then chose among several forms. SiMe₃ took the place of H in half of the silanols. Here its cell has 64 O, 36 Si, 48 H, 12 C, B and 3 Cl in all, on 1.63 nm², which makes 0.61 of the added species per nm². The groups are crowded, and this is one of several ways to place them.", "definition": "A binding energy is the energy that takes one electron out of that atom's core shell, with the other electrons relaxed and the nuclei held, as in the main line of an X-ray photoelectron spectrum (XPS). It counts from the clean face's vacuum level, with the substrate's own lines held where they are on the clean face, as spectra are aligned in practice. A measured spectrum counts from the sample's Fermi level, and so lies several eV lower, so it's the distances between the lines here, the substrate's included, that compare with one. A shift is this line less the other, so that a positive one is a higher binding energy. Its initial-state part is the change in the depth of the shell's Kohn–Sham level without a hole, and its final-state part is the rest, which is negative where the hole is better screened. Satellites, multiplets and vibrations are left out.", "method": "Plane-wave PAW DFT in VASP 6.6.1, in r²SCAN, HSE06 and PBEsol, all on that one structure, with a cutoff of 450 eV, real-space projectors, Gaussian smearing of 0.05 eV, the Γ point, and the Coulomb kernel cut off across the vacuum. The PAW files are O, Si_GW, H, C, B and Cl_GW. Each energy is the difference of two self-consistent total energies, with and without the hole (ΔSCF). The hole is spherical and has no spin, and the rest of the core is frozen. The runs have no spin. The electron leaves the slab. Our own classical correction turns the thin slab, with a hole in every cell, into a thick solid with one hole. It treats the hole as a charge in a layered dielectric (after Komsa and Pasquarello, Phys. Rev. Lett. 110, 095505, 2013), whose permittivity is the slab's own answer to a field in r²SCAN. With a hole the bands' fillings are held, with few or no empty bands, so VASP's warnings of too few bands and of their order are expected. The energy is minimised until a step gains under 3 meV, or for at most 16 steps (twice, if those still gain over 30), in PBEsol from the ground state's orbitals, and then in each other functional from the last one's. That aims at the state which grows out of the ground state, though where the hole pulls an empty level down, electrons can drift into it. Charges are Bader's, from critic2, and count the hole's own. They're only a rough guide to a shift, since a hole makes its atom's basin swell, and the border between two atoms of one element moves easily. So a species' gain of Bader electrons overstates what the hole draws from the slab, most of all where its atom is bonded to the surface. A bond here is a distance within about 0.4 Å of the sum of two covalent radii.", "scale": "The calculation gives only differences, so each functional is made to match one measured line of each element, which no shift depends on: B 1s at 199.98 eV in BCl3 gas (as given by Beach, 1985); Cl 2p3/2 at 207.39 eV in HCl gas (as given by Beach, 1985); O 1s at 539.9 eV in H2O gas (as given by Ozaki et al., 2016); Si 2p3/2 at 107.1 eV in SiH4 gas (our estimate from the 107.3 eV that Ozaki et al., 2016 give for Si 2p, which we take for the doublet's centre).", "known_errors": "Our lab check was on OH, water and small molecules on oxides, half of them on TiO₂. r²SCAN missed 14 measured shifts between two lines of one element in one sample by 0.30 eV on average, or 11% of their mean size (HSE06 by 0.31 eV and PBEsol by 0.29 eV), and by 1.1 at most, and had the right sign in 14 of the 14 of 0.2 eV or more. It missed 4 distances between lines of unlike elements by 0.34 eV on average, or 0.16% (HSE06 by 0.26 eV and PBEsol by 0.53 eV), and by 0.5 at most. That met our own marks. It had no case like this one, with such a species on this sort of substrate, so these values' errors may be larger. On the molecules by which we chose the PAW files, r²SCAN's shifts differed on average from those of all-electron PySCF, whose whole core relaxes, by 0.10 eV for B (3%; 5 molecules; 0.12 eV in the final-state part alone), 0.09 eV for Cl (3%; 7 molecules; 0.03 eV in the final-state part alone), 0.03 eV for O (2%; 8 molecules; 0.05 eV in the final-state part alone) and 0.18 eV for Si (7%; 6 molecules; 0.11 eV in the final-state part alone). In tests on a few insulators and semiconductors, a line moved by 0.03 eV on average and 0.16 at most with the holes twice as far apart, at the same coverage (21 holes, in PBEsol); by 0.03 eV on average and 0.10 at most with a thicker slab (9 holes, in PBEsol); by 0.01 eV on average and 0.08 at most with a finer k-mesh (15 holes, in PBEsol); by 0.03 eV on average and 0.13 at most with a cutoff of 600 eV and exact projectors (9 holes, in r²SCAN). Between our thin slabs of one compound, the distance of the substrate's own lines from each other varies by up to about 0.4 eV (0.7 in SrTiO₃). No shift of a surface species from a free molecule was checked against measurements, and such a one also has the error of the face's vacuum level. The lines are for this coverage, and include the field of the species in the other cells. In three PBEsol tests outside metals, a quarter of the coverage moved a line by 0.14 to 0.37 eV, or 14 to 27% of the species' change to the vacuum level. A line also depends on its structure: bonds 0.02 Å shorter moved one molecule's Hf 4f by 0.22 eV.", "substrate": {"about": "Its own lines are of a hole on one atom near the clean slab's middle, which is only 7 Å under its outermost atoms, moved by their initial-state shifts to the mean of that element's atoms there.", "binding_energy_eV": {"Si 2p3/2": {"r²SCAN": 107.84, "HSE06": 107.87, "PBEsol": 107.58}, "O 1s": {"r²SCAN": 537.27, "HSE06": 537.23, "PBEsol": 537.22}}, "electronic_permittivity_in_the_slab's_middle_in_r²SCAN": 2.2, "change_of_the_vacuum_level_from_the_clean_face's_in_r²SCAN_eV": 0.52}, "lines": [{"line": "B 1s", "atom": "B1", "which_is": "B in BCl3, bonded to 3 Cl, and to O of the surface", "atoms_like_it_with_itself": 1, "bond_lengths_ang": {"Cl": [1.82, 1.82, 1.83], "surface O": [1.61]}, "height_over_the_clean_face's_outermost_heavy_atom_ang": -2.0, "binding_energy_eV": {"r²SCAN": 198.36, "HSE06": 198.29, "PBEsol": 198.32}, "shifts": [{"from": "free BCl3's B bonded to 3 Cl", "eV": {"r²SCAN": -1.62, "HSE06": -1.69, "PBEsol": -1.66}, "initial-state_part_in_r²SCAN_eV": -0.6, "final-state_part_in_r²SCAN_eV": -1.02}], "in_r²SCAN": {"bader_charge_without_and_with_the_hole_e": [2.11, 0.82], "species'_gain_of_bader_electrons_with_the_hole": 0.37, "correction_for_the_hole's_images_already_included_eV": 2.13}}, {"line": "Cl 2p3/2", "atom": "Cl2", "which_is": "Cl in BCl3, bonded to B", "atoms_like_it_with_itself": 3, "bond_lengths_ang": {"B": [1.83]}, "height_over_the_clean_face's_outermost_heavy_atom_ang": -1.4, "binding_energy_eV": {"r²SCAN": 204.29, "HSE06": 204.27, "PBEsol": 204.26}, "shifts": [{"from": "free BCl3's Cl bonded to B", "eV": {"r²SCAN": -2.59, "HSE06": -2.63, "PBEsol": -2.61}, "initial-state_part_in_r²SCAN_eV": -1.52, "final-state_part_in_r²SCAN_eV": -1.07}], "in_r²SCAN": {"bader_charge_without_and_with_the_hole_e": [-0.71, 0.03], "species'_gain_of_bader_electrons_with_the_hole": 0.12, "range_of_the_like_atoms'_initial-state_shifts_from_this_one_eV": [-0.06, 0.01], "correction_for_the_hole's_images_already_included_eV": 2.15}}, {"line": "O 1s", "atom": "O3", "which_is": "surface O bonded to H and Si, and to B of the species", "atoms_like_it_with_itself": 1, "bond_lengths_ang": {"H": [0.97], "Si": [1.72], "species B": [1.61]}, "height_over_the_clean_face's_outermost_heavy_atom_ang": -3.3, "binding_energy_eV": {"r²SCAN": 539.76, "HSE06": 539.74, "PBEsol": 539.62}, "shifts": [{"from": "the substrate's own line", "eV": {"r²SCAN": 2.49, "HSE06": 2.52, "PBEsol": 2.4}, "initial-state_part_in_r²SCAN_eV": 2.44, "final-state_part_in_r²SCAN_eV": 0.05}], "in_r²SCAN": {"bader_charge_without_and_with_the_hole_e": [-1.51, -0.94], "correction_for_the_hole's_images_already_included_eV": 2.08}}], "agreement_of_the_functionals": {"shifts_whose_sign_they_agree_on": 3, "shifts_whose_sign_they_disagree_on": 0, "their_mean_span": "0.08 eV, or 3% of the shifts' mean size"}, "clean_face's_top_atoms'_binding_energies_in_r²SCAN_eV": ["O bonded to H and Si, 3.3 Å deep: 537.76", "O bonded to 2 Si, 2.7 Å deep: 536.72"], "structure": {"about": "In Å, with z along the outward normal. The atoms with lines are numbered, and the rest of the species and the slab's nearest atoms follow.", "cell_ang": [[12.857, 0.0, 0.0], [-2.052, 12.692, 0.0], [0.0, 0.0, 23.0]], "atoms": ["B1 0.00 0.00 0.00", "Cl2 1.62 -0.65 0.55", "O3 0.29 0.88 -1.31", "Cl -1.15 -1.33 -0.49", "Cl -0.76 1.19 1.15", "H 0.04 1.80 -1.16", "Si 0.41 0.31 -2.93", "O 1.20 -1.07 -2.80", "H 3.39 -1.58 -1.14", "O 1.24 1.41 -3.73", "O -1.06 0.13 -3.53", "H 1.84 2.04 1.13", "H -2.98 -0.99 1.58", "H -0.39 -3.17 1.60", "O -3.42 -0.31 -2.47", "O 0.30 -3.55 -2.43", "H -3.64 -3.27 0.49", "H 4.12 0.77 2.30", "H 1.87 3.51 0.14", "O -2.51 2.15 -2.79", "O -2.27 -3.47 -2.88", "H 2.30 -4.04 0.72", "O 0.79 3.86 -3.03", "H 5.11 -0.83 0.62", "O 4.10 -2.17 -1.42", "O -1.35 -4.83 -0.78", "Si 1.88 2.91 -3.76", "Si -1.08 -4.39 -2.29", "Si -2.59 0.67 -3.41"]}, "run_times": ["the ground state of a slab in VASP, in PBEsol and then r²SCAN and then HSE06, with its answer to a field (164 atoms): 1,314 s on 16 vCPUs (AMD EPYC).", "a core hole of a slab in VASP, in PBEsol and then r²SCAN and then HSE06, 3 runs (164 atoms): 751 to 1,177 s each on 16 vCPUs (AMD EPYC, Intel Xeon)."]}